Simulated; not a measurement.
{"formula": "Bi3ScO6", "space_group": "R-3", "property": "Seebeck coefficient against doping and temperature", "of": {"carriers": "holes"}, "method": {"name": "Boltzmann equation at a constant relaxation time, on r²SCAN's bands with spin–orbit coupling", "program": "The DFT code and BoltzTraP2 26.3.1", "known_error": "In our only tests with gaps over 1 eV in r²SCAN, on three oxides and TiCoSb, whose gaps reach 2.2 eV, it fell short of all 14 measured coefficients, typically by a third."}, "notes": ["BoltzTraP2 interpolated the bands from 91 k-points that symmetry leaves distinct, and misses further points near the edges by about 1 meV.", "Each mass is that of one parabolic band with as many holes and the same conductivity or Seebeck coefficient.", "The values without an axis are for grains of all orientations side by side.", "While one sign of carrier conducts, the coefficient depends on how the relaxation time changes with energy, and not on its length. The second set of values has scattering in proportion to the density of states, which in doped crystals missed measurements by more, nearly always falling short, and sometimes had the wrong sign.", "The highest power factor is sought among the dopings of 10¹⁷ to 10²¹ per cm³ that give the coefficient the carriers' own sign, and leave the Fermi level within 0.5 eV of the gap.", "Doping only moves the Fermi level in the static crystal's bands, which is crude at 10²¹ per cm³. Phonon drag and polarons are left out, and whether the crystal can be so doped or so heated isn't calculated.", "The remaining notes are on the crystal's structure and ground state.", "With spin–orbit coupling a gap in r²SCAN is usually too narrow, so it needn't be nearer the real one than the gap without."], "values": {"net_doping_per_cm3": [1e+18, 1e+19, 1e+20, 1e+21], "seebeck_coefficient_microvolt_per_K": {"300 K": [642, 445, 251, 83], "600 K": [721, 522, 325, 132], "900 K": [764, 565, 367, 172]}, "seebeck_coefficient_with_scattering_by_density_of_states_microvolt_per_K": {"300 K": [574, 376, 183, 20], "600 K": [665, 466, 269, 82], "900 K": [718, 520, 322, 130]}, "seebeck_coefficient_by_axis_microvolt_per_K": {"a": {"300 K": [643, 445, 252, 83], "600 K": [721, 523, 325, 133], "900 K": [764, 566, 368, 173]}, "c": {"300 K": [641, 443, 250, 84], "600 K": [718, 520, 322, 129], "900 K": [760, 562, 364, 168]}}, "conductivity_over_relaxation_time_1e18_per_ohm_m_s": {"300 K": [0.017, 0.17, 1.6, 11], "600 K": [0.0096, 0.095, 0.93, 7.2], "900 K": [0.0063, 0.063, 0.62, 5.2]}, "conductivity_over_relaxation_time_by_axis_1e18_per_ohm_m_s": {"a": {"300 K": [0.022, 0.21, 2.1, 14], "600 K": [0.012, 0.12, 1.2, 9.4], "900 K": [0.0082, 0.081, 0.8, 6.7]}, "c": {"300 K": [0.007, 0.07, 0.67, 4.6], "600 K": [0.0039, 0.039, 0.38, 3.0], "900 K": [0.0026, 0.026, 0.25, 2.1]}}, "fermi_level_below_the_valence_band_top_eV": {"300 K": [-0.13, -0.07, -0.01, 0.08], "600 K": [-0.33, -0.22, -0.09, 0.04], "900 K": [-0.56, -0.38, -0.2, -0.01]}, "conductivity_mass_in_electron_masses": {"300 K": [1.7, 1.7, 1.8, 2.5], "600 K": [2.9, 3.0, 3.0, 3.9], "900 K": [4.5, 4.5, 4.6, 5.4]}, "seebeck_mass_in_electron_masses": {"300 K": [3.2, 3.2, 3.2, 2.9], "600 K": [2.9, 2.9, 2.9, 2.6], "900 K": [2.7, 2.7, 2.7, 2.5]}, "highest_power_factor_over_relaxation_time_1e10_W_per_m_K2_s": {"300 K": 12, "600 K": 15, "900 K": 16}, "doping_at_that_power_factor_per_cm3": {"300 K": 3e+20, "600 K": 5e+20, "900 K": 8e+20}, "seebeck_coefficient_at_that_power_factor_microvolt_per_K": {"300 K": 168, "600 K": 192, "900 K": 194}, "gap_of_these_bands_eV": 2.56}, "structure": {"cell": {"a": 10.219, "c": 10.647}, "sites": [["Bi", "18f", 0.0488, 0.2577, 0.2023], ["Sc", "3a", 0, 0, 0], ["Sc", "3b", 0, 0, 0.5], ["O", "18f", 0.0213, 0.1723, 0.8767], ["O", "18f", 0.0533, 0.1965, 0.3928]], "relaxed_in": "r²SCAN", "starting_structure": "a calculated one from the Alexandria database"}, "ground_state": {"method": "r²SCAN", "program": "dft", "energy_above_hull_meV_per_atom": 59, "magnetic_order": "none"}, "notes_on_the_results": {"notes": ["The bands have a gap of 2.56 eV, against a gap of 2.80 eV without spin–orbit coupling.", "Within 0.3 eV of their top, the valence bands have maxima at the zone-boundary point k = (0.5, 0.5, 0) (3 valleys), at Γ (one valley, 0.06 eV lower), at the zone-boundary point k = (0, 1, 0.5) (one valley, 0.20 eV lower) and at Γ (one valley, 0.21 eV lower). Here k is in the reciprocal axes of the conventional cell. Valleys with a barrier of under 15 meV between them count as one.", "The remaining notes are on the crystal's structure and ground state.", "Without spin–orbit coupling, a wide gap in r²SCAN of an oxide of Bi is typically within about 10% of the measured edge of absorption."]}, "run_times": {"this_property": ["r²SCAN+SOC single point with band energies, 2 runs (20 atoms, 54 k-points): 27 s (bands at 26 k-points) and 62 s (bands at 97 k-points) on 16 vCPUs (AMD EPYC).", "BoltzTraP2, band interpolation and Boltzmann transport (20 atoms, 11 bands, 91 irreducible k-points): 4 s on 4 vCPUs (AMD EPYC).", "BoltzTraP2, band interpolation and search for valleys (20 atoms, 11 bands, 91 irreducible k-points): 2 s on 4 vCPUs (AMD EPYC).", "Together these used 24 vCPU-minutes."]}}